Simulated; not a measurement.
{"formula": "AlSiP3", "space_group": "Pnma", "property": "lattice thermal conductivity", "of": {"temperature_K": 600}, "method": {"name": "the phonons' Boltzmann equation with three-phonon, four-phonon and isotope scattering, and wave-like tunnelling between branches, on forces from r²SCAN", "program": "The DFT code, phono3py 4.13 and FourPhonon 1.3, with our own scripts for the force constants", "known_error": "In our test of r²SCAN near 300 K on 44 crystals that are bonded in three dimensions, it lay typically 13% above single crystals' measured values and 50% above polycrystals', and one in ten was off by a factor of 2."}, "notes": ["The conductivity is a mean over directions, for the perfect lattice as it is at 0 K, whether or not that survives to this temperature.", "The force constants were fitted to the forces in 70 randomly displaced supercells, with Born charges found by perturbation theory with r²SCAN.", "The strongest bonds set the cubic forces' share, which says little of a loosely held atom.", "The carriers' medians are weighted by the heat that each mode carries, and that of the free path needn't be the product of the other two. These medians follow whichever modes still carry the heat, so more scattering can raise them.", "Branches are counted from the lowest at each wavevector.", "The phonons' mesh has 315 wavevectors, and a listed mode's share of the heat is that of all its equivalent wavevectors together. The modes nearest Γ also stand for the longer waves that the mesh misses, so their shares, and those of the lowest frequencies, depend on the mesh.", "Tunnelling between branches is in the conductivity, and is left out of the shares of the heat and of the medians.", "The grains' walls are taken to scatter every phonon. The values by axis within one grain have the bulk crystal's tunnelling.", "An element's sites are numbered in the order in which the structure lists them.", "Wavevectors q are in the reciprocal axes of the conventional cell."], "structure": {"cell": {"a": 5.886, "b": 9.886, "c": 6.114}, "sites": [["Al", "4a", 0, 0, 0], ["Si", "4c", 0.0001, 0.25, 0.4378], ["P", "4c", 0.1136, 0.25, 0.0878], ["P", "8d", 0.1101, 0.0588, 0.6068]], "relaxed_in": "r²SCAN", "starting_structure": "a measured one from the Crystallography Open Database"}, "values": {"conductivity_W_per_m_K": 5.3, "conductivity_by_axis_W_per_m_K": {"a": 6.1, "b": 5.0, "c": 4.9}, "isotopically_pure_conductivity_W_per_m_K": 5.4, "conductivity_in_100_nm_grains_W_per_m_K": 3.8, "conductivity_by_axis_within_one_100_nm_grain_W_per_m_K": {"a": 4.1, "b": 4.0, "c": 3.3}, "frequency_below_which_heat_is_carried_in_100_nm_grains_cm-1": {"50%": 113, "90%": 239}, "percent_of_heat_by_the_lowest_three_branches_in_100_nm_grains": 55, "lattice_thermal_diffusivity_mm2_per_s": 2.4, "isochoric_heat_capacity_MJ_per_m3_K": 2.21, "heat_carriers": {"median_free_path_nm": 26, "median_speed_km_per_s": 4.3, "median_lifetime_ps": 5.1, "percent_of_heat_capacity_that_carries_half_the_heat": 0.69}, "frequency_below_which_heat_is_carried_cm-1": {"50%": 80, "90%": 221}, "percent_of_heat_by_frequency_cm-1": {"0 to 50": 24, "50 to 100": 34, "100 to 150": 16, "150 to 200": 11, "200 to 250": 8, "250 to 300": 3, "over 300": 3}, "percent_of_heat_by_branch": {"1": 20, "2": 28, "3": 19, "4": 3, "5": 2, "6": 1, "7 to 60": 26}, "modes_that_carry_the_most_heat": [{"branch": 2, "at": "q = (0, 0, 1/7)", "equivalent_wavevectors": 2, "frequency_cm-1": 39, "speed_km_per_s": 4.8, "lifetime_ps": 72, "percent_of_heat": 5.5}, {"branch": 3, "at": "q = (1/9, 0, 0)", "equivalent_wavevectors": 2, "frequency_cm-1": 54, "speed_km_per_s": 8.5, "lifetime_ps": 27, "percent_of_heat": 4.6}, {"branch": 2, "at": "q = (1/9, 0, 0)", "equivalent_wavevectors": 2, "frequency_cm-1": 32, "speed_km_per_s": 4.9, "lifetime_ps": 80, "percent_of_heat": 4.5}, {"branch": 3, "at": "q = (1/9, 0, 1/7)", "equivalent_wavevectors": 4, "frequency_cm-1": 79, "speed_km_per_s": 7.4, "lifetime_ps": 11, "percent_of_heat": 3.0}, {"branch": 1, "at": "q = (1/9, 1/5, 0)", "equivalent_wavevectors": 4, "frequency_cm-1": 46, "speed_km_per_s": 4.7, "lifetime_ps": 27, "percent_of_heat": 2.8}, {"branch": 1, "at": "q = (0, 1/5, 1/7)", "equivalent_wavevectors": 4, "frequency_cm-1": 49, "speed_km_per_s": 4.6, "lifetime_ps": 20, "percent_of_heat": 2.1}, {"branch": 2, "at": "q = (0, 1/5, 0)", "equivalent_wavevectors": 2, "frequency_cm-1": 33, "speed_km_per_s": 4.9, "lifetime_ps": 31, "percent_of_heat": 2.0}, {"branch": 3, "at": "q = (1/9, 1/5, 1/7)", "equivalent_wavevectors": 8, "frequency_cm-1": 94, "speed_km_per_s": 7.3, "lifetime_ps": 4.0, "percent_of_heat": 1.8}], "heat_capacity_weighted_anharmonic_linewidth_percent_of_frequency": 1.8, "cubic_forces_at_classical_thermal_displacements_percent_of_harmonic": 21, "four_phonon_percent_of_heat_carrying_phonons_scattering": 11, "tunnelling_percent_of_conductivity": 8}, "ground_state": {"method": "r²SCAN", "program": "dft", "energy_above_hull_meV_per_atom": 12, "magnetic_order": "none"}, "notes_on_the_results": {"notes": ["The conductivity would be 14% higher without four-phonon scattering, and 1% higher in the relaxation-time approximation.", "Our own correction for the longest sound waves, which phono3py's mesh samples poorly, gives 14% of the conductivity.", "Tunnelling isn't calculated again for the mean values without four-phonon scattering, with one isotope of each element and in grains, but is held at 0.45 W/(m K).", "By the fitted force constants, the lowest optical mode at Γ is 121 cm⁻¹, with 68% of its kinetic energy on P (65% on P2) and 27% on Al; and the lowest mode of the waves that double the cell, at q = (0, 1/2, 0), is 75 cm⁻¹, moving the atoms mostly along a, with 63% of its kinetic energy on P (45% on P2 and 18% on P1), 20% on Al and 17% on Si.", "A separate calculation of its harmonic spectrum, by frozen waves, found no imaginary mode at its own wavevectors.", "The remaining notes are on the crystal's structure and ground state.", "At its size, the gap in r²SCAN is typically 20 to 40% too narrow, by our tests, and can be under half the real one."]}, "run_times": {"this_property": ["Drawing of randomly displaced supercells: 2 s on 4 vCPUs (Intel Xeon).", "r²SCAN single point, 74 runs: from 7 s (80 atoms, 4 k-points) to 43 s (100 atoms, 12 k-points) on 16 vCPUs, summing to 18 min.", "r²SCAN DFPT permittivity and Born charges with their ground state (20 atoms, 48 k-points, 280-point k-mesh for the density and further k-points of its own for the field's response): 68 s on 16 vCPUs (AMD EPYC).", "phono3py and FourPhonon, phonon Boltzmann transport with three-phonon scattering and randomly sampled four-phonon processes, after a fit of force constants to given forces (20 atoms, 315 three-phonon q-points): 5.0 min on 16 vCPUs (AMD EPYC).", "Together these used 6.4 vCPU-hours."]}}